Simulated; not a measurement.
{"formula": "K2TlLaO4", "space_group": "P2/m", "property": "effective masses", "method": {"name": "r²SCAN without spin–orbit coupling or phonons, as the bare bands' conductivity masses, averaged over each edge's carriers at 300 K", "program": "The DFT code and BoltzTraP2 26.3.1", "known_error": "We have no test on bands as narrow as its holes', whose masses depend strongly on the functional, and whose real carriers often hop as small polarons, while in our tests the electrons' masses of 12 semiconductors were 8% off HSE06's."}, "notes": ["A carrier's mass is the harmonic mean over directions.", "The distance to the next band is the least at one k-point, among the states within 0.1 eV of the edge.", "Coordinates of k are in the reciprocal axes of the conventional cell.", "The remaining notes are on the crystal's structure and ground state.", "The gap in r²SCAN is typically 20 to 30% too narrow, by our tests."], "caution": "Some of these results are doubtful; see the notes after them.", "structure": {"cell": {"a": 6.095, "b": 3.605, "c": 6.597, "beta": 108.87}, "sites": [["K", "1a", 0, 0, 0], ["K", "1e", 0.5, 0.5, 0], ["Tl", "1f", 0, 0.5, 0.5], ["La", "1g", 0.5, 0, 0.5], ["O", "2m", 0.2206, 0, 0.6989], ["O", "2n", 0.2634, 0.5, 0.2999]], "relaxed_in": "r²SCAN", "starting_structure": "a calculated one from the Alexandria database"}, "values": {"electron_mass_mₑ": 0.39, "electron_masses_by_direction_mₑ": {"along b": 0.33, "along a": 0.35, "normal to the ab plane": 0.52}, "electron_density_of_states_mass_mₑ": 0.38, "effective_density_of_conduction_states_at_300_K_per_cm3": 5.9e+18, "conduction_bottom_at": "Γ", "distance_to_the_next_conduction_band_eV": 3.29, "hole_mass_mₑ": 3.7, "hole_masses_by_direction_mₑ": {"along b": 2.3, "at 17° from [101]": 3.4, "at 12° from [10−1]": 10}, "hole_density_of_states_mass_mₑ": 4.6, "effective_density_of_valence_states_at_300_K_per_cm3": 2.5e+20, "valence_top_at": "zone-boundary point k = (0.5, 0.5, −0.5)", "distance_to_the_next_valence_band_eV": 0.0}, "ground_state": {"method": "r²SCAN", "program": "dft", "energy_above_hull_meV_per_atom": 45, "magnetic_order": "none"}, "notes_on_the_results": {"notes": ["HSE06 puts the valence top at zone-boundary point k = (0.5, 0, 0), so the holes' masses may differ from these."]}, "run_times": {"this_property": ["r²SCAN single point with band energies (8 atoms, 72 k-points, bands at 113 k-points): 15 s on 4 vCPUs (Intel Xeon).", "r²SCAN single point with band energies, 4 runs (8 atoms, 72 k-points): from 6 s (bands at 255 k-points) to 8 s (bands at 320 k-points) on 16 vCPUs (Intel Xeon), summing to 29 s.", "BoltzTraP2, band interpolation and Boltzmann transport (8 atoms, 6 bands, 624 irreducible k-points): 10 s on 4 vCPUs (AMD EPYC).", "Together these used 9.4 vCPU-minutes."]}}